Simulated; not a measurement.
{"formula": "Zr5Ga2Sb", "space_group": "I4/mcm", "property": "plasma frequency and Fermi velocity", "method": {"name": "r²SCAN", "program": "The DFT code and BoltzTraP2 26.3.1", "known_error": "In our tests on 28 metals, its plasma frequencies missed the measured ones by 13% in the median and were mostly too high, most of all in the magnets Fe and FeSn, at 1.7 and 2.6 times the measured."}, "notes": ["BoltzTraP2 interpolated the bands from 452 irreducible k-points. The sums over the Fermi surface are at 300 K, without spin–orbit coupling. The plasma frequency is Drude's, unscreened. All electrons are taken to have one mean free path λ, which isn't calculated. Correlations that make electrons heavier are left out."], "values": {"plasma_frequency_eV": 2.52, "rms_fermi_velocity_1e5_m_per_s": 2.36, "resistivity_times_mean_free_path_1e-16_ohm_m2": 19.7, "lowest_plasma_frequency_eV": 2.17, "highest_plasma_frequency_eV": 2.67, "resistivity_times_mean_free_path_along_best_axis_1e-16_ohm_m2": 18.0, "resistivity_times_mean_free_path_along_worst_axis_1e-16_ohm_m2": 24.2}, "structure": {"cell": {"a": 7.268, "c": 12.63}, "sites": [["Zr", "4c", 0, 0, 0], ["Zr", "16l", 0.1604, 0.6604, 0.1485], ["Ga", "8h", 0.3653, 0.8653, 0], ["Sb", "4a", 0, 0, 0.25]], "relaxed_in": "r²SCAN", "starting_structure": "a calculated one from the Alexandria database"}, "ground_state": {"method": "r²SCAN", "program": "dft", "energy_above_hull_meV_per_atom": 25, "magnetic_order": "none"}, "notes_on_the_results": {"notes": ["The plasma frequency is 2.67 eV in the ab plane and 2.17 along c, with a root mean square of 2.52. On their own k-mesh, these sums have 0.91 states per eV and atom at the Fermi level.", "The resistivity times λ is 18.0 × 10⁻¹⁶ Ω m² in the ab plane and 24.2 along c, with a harmonic mean of 19.7."]}, "run_times": {"this_property": ["r²SCAN single point with band energies, 7 runs (16 atoms, 128 k-points): from 9 s (bands at 30 k-points) to 49 s (bands at 452 k-points) on 16 vCPUs (AMD EPYC), summing to 3.6 min.", "BoltzTraP2, band interpolation and Boltzmann transport, 4 runs (16 atoms, 12 bands): from 5 s (30 irreducible k-points) to 8 s (452 irreducible k-points) on 4 vCPUs (AMD EPYC), summing to 25 s.", "Together these used 60 vCPU-minutes."]}}